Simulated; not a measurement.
{"formula": "GeSe", "space_group": "Fm-3m", "property": "plasma frequency and Fermi velocity", "method": {"name": "r²SCAN", "program": "The DFT code and BoltzTraP2 26.3.1", "known_error": "In our tests on 28 metals, its plasma frequencies missed the measured ones by 13% in the median and were mostly too high, most of all in the magnets Fe and FeSn, at 1.7 and 2.6 times the measured."}, "notes": ["The remaining notes are on the crystal's structure and ground state.", "A real form can lie above another if it is made at high pressure or temperature. DFT can also misrank two forms, as r²SCAN puts rutile above anatase, and hcp Co above bcc."], "caution": "Some of these results are doubtful; see the notes after them.", "values": {"plasma_frequency_eV": null, "rms_fermi_velocity_1e5_m_per_s": null, "resistivity_times_mean_free_path_1e-16_ohm_m2": null}, "structure": {"cell": {"a": 5.619}, "sites": [["Ge", "4a", 0, 0, 0], ["Se", "4b", 0.5, 0.5, 0.5]], "relaxed_in": "r²SCAN", "starting_structure": "a calculated one from the Materials Project"}, "ground_state": {"method": "r²SCAN", "program": "dft", "energy_above_hull_meV_per_atom": 100, "magnetic_order": "none"}, "notes_on_the_results": {"notes": ["BoltzTraP2 interpolated the bands from 2456 irreducible k-points. The sums over the Fermi surface are at 300 K, without spin–orbit coupling. The plasma frequency is Drude's, unscreened. All electrons are taken to have one mean free path λ, which isn't calculated. Correlations that make electrons heavier are left out. The figures below failed a check, so they are only a guide, and aren't given as values.", "The plasma frequency is 0.23 eV in all directions. The root-mean-square velocity is 5.29 × 10⁵ m/s.", "The resistivity times λ is 5600 × 10⁻¹⁶ Ω m² in all directions. A product of over 999 isn't given as a value, since it is only rough, and the k-mesh's noise can make it far too low.", "With under 0.02 states per eV and atom at the Fermi level the sums are unsure, since the k-meshes may miss or misjudge such small pockets of carriers. The valence and conduction bands overlap by next to nothing, if at all, so the number of carriers depends strongly on the temperature.", "These figures aren't settled: between the two densest k-meshes that were used, the plasma frequency differs by 44%.", "The remaining notes are on the crystal's structure and ground state.", "Another structure of this formula, one from Alexandria in space group R-3m, whose strongest bonds, judged by their lengths, form layers, lies 97 meV per atom below the crystal.", "The ground state's bands, in r²SCAN, touch or overlap only slightly, and that functional can close a real gap."]}, "run_times": {"this_property": ["r²SCAN single point with band energies, 9 runs (2 atoms, 8×8×8 k-mesh): from 2 s (bands at 72 k-points) to 16 s (bands at 2,456 k-points) on 4 vCPUs, summing to 45 s.", "BoltzTraP2, band interpolation and Boltzmann transport, 5 runs (2 atoms, 4 bands): from 7 s (72 irreducible k-points) to 74 s (2,456 irreducible k-points) on 4 vCPUs (Intel Xeon), summing to 1.9 min.", "Together these used 11 vCPU-minutes."]}}